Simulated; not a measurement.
{"formula": "Ba2LaYSe4", "space_group": "P2/m", "property": "optical response and colour of a metal", "method": {"name": "r²SCAN+rVV10", "program": "dft", "known_error": "In our tests on 21 metals, its reflectance near 633 nm missed the measured one by 4 percentage points in the median, but by 19 to 28 in copper, TiN and AuAl₂, and in an earlier test by 38 in VN."}, "notes": ["The spectrum is that of independent particles, without local fields or spin–orbit coupling. The free electrons' damping isn't calculated, but taken as 0.1 eV. The transitions between bands are smeared by 0.1 eV, and their lifetimes, which would smooth peaks and dips, are left out.", "A reflectance is a flat surface's at normal incidence, and the colour is that of its mirror reflection in daylight. They and ε are means over polarisations. The film is free-standing and has that mean ε, and the sunlight is AM1.5G. The sphere is far smaller than the wavelength, and a value for a range is a mean over photon energy. The dip is the lowest clear local minimum from 390 to 750 nm, and its place is only rough.", "r²SCAN+rVV10 misplaces the f levels of La, so the transitions from or to them are unreliable.", "The lowest plasmon is taken as the first energy at which ε₁ rises through zero with an ε₂ under 2, or under 5 if that zero is sharp. The strongest peak of energy loss can lie far higher."], "values": {"unscreened_plasma_energy_of_free_electrons_eV": 3.93, "least_unscreened_plasma_energy_over_polarisations_eV": 3.82, "polarisation_of_plasmon_and_onset": "none, as they are those of the mean ε", "lowest_plasmon_eV": 1.73, "interband_onset_eV": null, "width_of_clear_window_above_plasmon_eV": 0.0, "reflectance_percent": {"450 nm": 10, "550 nm": 5, "633 nm": 10, "650 nm": 11}, "permittivity_at_633_nm": {"ε1": 0.88, "ε2": 1.6}, "dip_in_reflectance": {"wavelength_nm": 550, "reflectance_percent": 5}, "interband_ε2": {"0.5 eV": 6.7, "0.75 eV": 2.6, "1 eV": 1.3, "1.25 eV": 0.8, "1.5 eV": 0.92, "2 eV": 1.3, "3 eV": 0.35, "5 eV": 6.0}, "colour_CIELAB": {"L*": 30, "a*": 13, "b*": -12, "C*": 18}, "sunlight_absorbed_by_an_opaque_piece_percent": 58, "daylight_through_a_10_nm_film_percent": 89, "width_of_hyperbolic_range_eV": 0.0, "absorption_of_a_small_sphere_in_water_um2_per_um3": {"400 to 700 nm": 7.4, "700 to 1350 nm": 33}, "mean_interband_ε2_from_800_to_2500_nm": 1.9}, "structure": {"cell": {"a": 7.53, "b": 4.338, "c": 7.773, "beta": 108.7}, "sites": [["Ba", "1a", 0, 0, 0], ["Ba", "1e", 0.5, 0.5, 0], ["La", "1f", 0, 0.5, 0.5], ["Y", "1g", 0.5, 0, 0.5], ["Se", "2m", 0.251, 0, 0.723], ["Se", "2n", 0.2701, 0.5, 0.2823]], "relaxed_in": "r²SCAN+rVV10", "starting_structure": "a calculated one from the Alexandria database"}, "ground_state": {"method": "r²SCAN+rVV10", "program": "dft", "energy_above_hull_meV_per_atom": 28, "magnetic_order": "none"}, "notes_on_the_results": {"notes": ["The free electrons' plasma energy is 3.93 eV (4.0 nearly perpendicular to the bc plane, 3.9 along b and 3.8 at 5° from c). With the transitions between bands, the lowest plasmon lies at 1.73 eV, where the mean ε₁ rises through zero and ε₂, with the free electrons' part, is 1.5.", "Up to 8 eV, the mean ε₂ of the transitions between bands has local peaks of 1.4 at 1.9 eV and 8.0 at 6.6 eV. It is already over 1 at 0.3 eV, the lowest energy that is looked at, so no onset is given. But it falls under 1 higher up. Counting only energies below 5 eV, it stays there longest from 2.19 eV, and that stretch ends at 3.35 eV. It is over 1 at the plasmon, so no clear window, in which it would stay under 1, opens there.", "At 633 nm, depending on the polarisation, the reflectance runs from 8 to 12%, a contrast of 5 points by the unrounded values.", "Between 0.5 and 5 eV, a small sphere of it in water absorbs with its most prominent peak at 1.38 eV, where its cross-section for each volume is 108 μm² per μm³ and ε is −3.3 + 1.2i for the polarisation that absorbs most. The sphere's plasmon needs ε₁ near −3.5 and a small ε₂.", "From 6.82 eV to 7.36 eV, ε₁ is negative for one polarisation and positive for another, and that is the widest of several such stretches. But to count as hyperbolic it has to be larger in size than ε₂ in both, and no such range is 0.05 eV wide. Within that stretch it comes nearest at 7.21 eV, where ε is −0.68 + 7.0i along b and 0.72 + 7.7i perpendicular to the ab plane."]}, "run_times": {"this_property": ["r²SCAN+rVV10 single point with independent-particle optics (8 atoms, 250 k-points, 147 bands, k·p interpolation between the k-points): 56 s on 16 vCPUs (AMD EPYC)."]}}